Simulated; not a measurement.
{"formula": "CsZnRuF6", "space_group": "Imma", "property": "magnetic ground state among collinear orders", "method": {"name": "r²SCAN", "program": "dft", "known_error": "On insulators without a U in our tests, it told rightly whether a magnet has a net moment or is an antiferromagnet in 124 of 135, missed measured ordered moments by 0.4 μB on average, and gave an order to 9 of 22 that really have none. Its competing phases and elements may have used any of our builds. Put on one zero, their energies agreed within 0.13 meV per atom in nine of ten, but about one magnetic run in fifty ended in another state."}, "notes": ["The moments are spins alone, and a site's is that within a sphere whose radius is about 0.4 of its atom's shortest bond. That holds only a third to three quarters of a 4d or 5d ion's spin.", "A label such as F3 counts that element's sites, in the structure's order."], "caution": "Some of these results are doubtful; see the notes after them.", "values": {"magnetic_order": "antiferromagnetic", "kind_of_order_is_decided_in_this_method": true, "net_moment_μB_per_formula_unit": 0.0, "site_moments_μB": {"Ru": [0.65, -0.65], "F3": [0.03, -0.03]}, "list_of_orders": [{"order": "spins opposed in all of the Ru–Ru pairs at 3.73 Å, none at 6.43 Å and none at 7.32 Å", "energy_meV_per_magnetic_atom": -1.6}, {"order": "spins opposed in all of the Ru–Ru pairs at 3.73 Å, half at 6.43 Å and all at 7.32 Å", "energy_meV_per_magnetic_atom": -1.6}, {"order": "the ground state's order (spins opposed in all of the Ru–Ru pairs at 3.73 Å, all at 6.43 Å and none at 7.32 Å)", "energy_meV_per_magnetic_atom": -1.6}, {"order": "spins opposed in half of the Ru–Ru pairs at 3.73 Å, half at 6.43 Å and all at 7.32 Å", "energy_meV_per_magnetic_atom": -0.7}, {"order": "parallel spins", "energy_meV_per_magnetic_atom": 0}]}, "structure": {"cell": {"a": 7.323, "b": 7.46, "c": 10.57}, "sites": [["Cs", "4e", 0, 0.25, 0.6161], ["Zn", "4c", 0.25, 0.25, 0.25], ["Ru", "4a", 0, 0, 0], ["F", "4e", 0, 0.25, 0.3166], ["F", "4e", 0, 0.25, 0.9215], ["F", "16j", 0.1957, 0.0493, 0.1238]], "relaxed_in": "r²SCAN", "starting_structure": "a calculated one from the Alexandria database"}, "ground_state": {"method": "r²SCAN", "program": "dft", "energy_above_hull_meV_per_atom": 25}, "notes_on_the_results": {"notes": ["By their coarse meshes of k-points, the list's energies can be several meV off.", "Spins are opposed in all of the Ru–Ru pairs at 3.73 Å. The spins form alternating (011) layers, 3.0 Å apart.", "This is the lowest state found from ten collinear starts. The list's distances and energies, per Ru, are from rougher runs with fewer k-points, on the structure relaxed from parallel spins. With the full k-points, and relaxed only where that promised a gain, this state lies 1.6 meV per Ru below parallel spins. Relaxing this order promised next to no gain, so its structure is the one to which the parallel start relaxed. The order that is lowest in the list has no final run to set against this one, so the pattern of the opposed spins is in doubt. The list leaves out further states, from −0.7 up.", "Without a U, the gap in r²SCAN of a compound with moments on an open d shell can be several times too narrow.", "The ground state leaves out spin–orbit coupling, which is strong on Ru, and can change or remove the moments, and with them the order and any gap."]}}